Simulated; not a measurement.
{"formula": "LiCaAlSi2", "space_group": "I-4m2", "property": "Bader charges", "method": {"name": "r²SCAN, with Bader's analysis of the density", "program": "our DFT code", "known_error": "In our tests on over 100 crystals, our DFT code's and VASP's mean charges of an element differed by 0.01 e in the median, and by about 0.3 e at most, in perchlorates, where our DFT code's match a calculation with all the electrons."}, "notes": ["A Bader charge is not an oxidation state: in a salt it's usually smaller, and in an alloy it also counts how the atoms share the space.", "Our own script averages the atoms' charges, and gives any maximum of the density on a bond between two like atoms of a non-metal or metalloid to those atoms.", "Electrons between the atoms, as in an electride, count as an atom's unless the density has a maximum there."], "structure": {"cell": {"a": 4.192, "c": 10.567}, "sites": [["Li", "2a", 0, 0, 0], ["Ca", "2c", 0, 0.5, 0.25], ["Al", "2b", 0, 0, 0.5], ["Si", "4f", 0, 0.5, 0.6383]], "relaxed_in": "r²SCAN", "starting_structure": "a calculated one from the Alexandria database"}, "values": {"mean_charges_e": {"Li": 0.84, "Ca": 1.39, "Al": 1.56, "Si": -1.9}, "mean_basin_volumes_Å3": {"Li": 3.3, "Ca": 14.3, "Al": 10.3, "Si": 32.5}}, "ground_state": {"method": "r²SCAN", "program": "our DFT code", "energy_above_hull_meV_per_atom": 0, "magnetic_order": "none"}, "run_times": {"this_property": ["Our DFT code, r²SCAN single point with Bader charges (5 atoms, 972 k-points): 5 s on 4 vCPUs (AMD EPYC)."]}}